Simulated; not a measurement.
{"material": "amorphous Al₀.₅B₀.₅O₁.₀₉N₀.₂₇ on GaN", "family": "amorphous insulators on GaN and silicon carbide", "design": {"channel": "GaN", "host": "B", "guest": "Al", "share": 0.5, "nitrogen": 0.2}, "what": "one periodic stack of amorphous Al₀.₅B₀.₅O₁.₀₉N₀.₂₇ and GaN(0001), with two interfaces", "formula": "Al30Ga120B30H18N138O72", "method": "Quenched from the melt with the learned potential PET-MAD, and partly relaxed in r²SCAN with the channel's inner planes held. The barriers use this stack's line-up, HSE06 edges for the channel, and dielectric-dependent PBE0 edges for the vibrating glass. The channel is two mirrored halves, whose backs are capped with hydrogen and face each other across a gap.", "check_against_measurements": {"summary": "Barriers for holes were compared with 18 photoemission values from three groups, mostly of simple oxides on GaN. A change of insulator within one group's values was 0.63 eV off, against 1.03 eV for predicting no change, but among the metal oxides alone it was hardly better than predicting no change. Barriers for electrons failed the same check (1.6 eV off, no better than no change), and oxynitrides, the interface's own dipole and the other properties are unchecked.", "properties": {"barrier for holes": {"bar": "missed, with an error in a change of 0.63 eV, where 0.5 was allowed and predicting no change gives 1.03", "least_change_taken_as_resolved": "0.65 eV"}}, "failed": {"barrier for electrons": "an error in a change of 1.63 eV, against a bar of 0.50 and 1.60 for predicting no change"}}, "known_limit": "Against 12 measured cases on GaN and SiC, ten of this method's conduction edges were within about 0.8 eV, as often high as low. MgO's was about 3 eV too low, and that of an oxide of Al and Ti 1.5 eV too high. So a change in the barrier for electrons between insulators was no better than predicting none.", "caveats": ["By our own rule, a cell is partly crystallised if its cations' strongest Bragg peak is over half a perfect crystal's. Glassy ones have 0.15 to 0.4 of it, and some lie between.", "The hybrid's gaps of these glasses can miss those of real films by about 2 eV either way. Silica's is 9.9 eV against a measured 8.9 (Afanas'ev and Stesmans, 2000), and MgO's barriers on GaN are 2.3 eV for holes and 0.1 for electrons, against a measured 1.2 and 2.8 (Supardan and colleagues, 2019)."], "against_photoemission": "This very pair wasn't compared. In the check's Al₂O₃ on GaN, the insulator's conduction edge over the channel's valence edge is 0.13 eV above the median of 3 series of measurements (whose values span 0.8 eV), and the barrier for holes is within 0.1 eV of the median of 2 series of measurements (whose values span 0.8 eV). In the check's Al₀.₆₄Ti₀.₃₆O₁.₆₈ on GaN, the insulator's conduction edge over the channel's valence edge is 1.55 eV above one group's measured value, and the barrier for holes is 0.66 eV above one group's measured value. Nitrogen moves the valence edge, and this design may miss by another amount.", "quench_ps": 14.1, "partly_crystallised": false, "strongest_bragg_peak_of_the_cations": 0.142, "barriers_ev": {"electrons": 3.559, "holes": 0.24}, "r2scan_gap_at_one_k_point_ev": 1.043, "largest_force_left_ev_angstrom": 0.043, "structure_from_learned_potential": {"lattice_angstrom": [[9.567, 5.524, 0.0], [-9.567, 5.524, 0.0], [0.0, 0.0, 47.5]], "sites_fractional": [["Ga", 0.0007, 0.4996, 0.5901], ["Ga", 0.1649, 0.8351, 0.5918], ["Ga", 0.0032, 0.0059, 0.592], ["Ga", 0.1725, 0.3369, 0.5897], ["Ga", 0.331, 0.6655, 0.5873], ["Ga", 0.334, 0.1654, 0.5895], ["Ga", 0.4999, 0.4984, 0.5906], ["Ga", 0.6695, 0.8314, 0.5889], ["Ga", 0.4991, 0.9959, 0.5888], ["Ga", 0.6637, 0.3354, 0.5901], ["Ga", 0.84, 0.6642, 0.5931], ["Ga", 0.8337, 0.1669, 0.5884], ["N", 0.1638, 0.6677, 0.5769], ["N", 0.3337, 0.9966, 0.5773], ["N", 0.1694, 0.1688, 0.5771], ["N", 0.3373, 0.5018, 0.5758], ["N", 0.5018, 0.8319, 0.5759], ["N", 0.4987, 0.333, 0.5764], ["N", 0.6712, 0.6645, 0.5787], ["N", 0.8354, 0.0018, 0.5768], ["N", 0.6654, 0.1665, 0.5779], ["N", 0.8336, 0.4969, 0.5765], ["N", 0.9994, 0.8376, 0.5781], ["N", 0.001, 0.3311, 0.5773], ["Ga", 0.1656, 0.6671, 0.5358], ["Ga", 0.3326, 0.9989, 0.5359], ["Ga", 0.1666, 0.1665, 0.536], ["Ga", 0.3343, 0.4999, 0.5352], ["Ga", 0.5005, 0.8331, 0.5351], ["Ga", 0.4998, 0.3335, 0.5357], ["Ga", 0.6678, 0.6657, 0.5366], ["Ga", 0.8345, 0.0002, 0.5357], ["Ga", 0.6665, 0.1673, 0.5358], ["Ga", 0.8335, 0.5002, 0.536], ["Ga", 0.9994, 0.8338, 0.5369], ["Ga", 0.0005, 0.3335, 0.5357], ["N", 0.0, 0.5, 0.5225], ["N", 0.1667, 0.8333, 0.5225], ["N", 0.0, 0.0, 0.5225], ["N", 0.1667, 0.3333, 0.5225], ["N", 0.3333, 0.6667, 0.5225], ["N", 0.3333, 0.1667, 0.5225], ["N", 0.5, 0.5, 0.5225], ["N", 0.6667, 0.8333, 0.5225], ["N", 0.5, 0.0, 0.5225], ["N", 0.6667, 0.3333, 0.5225], ["N", 0.8333, 0.6667, 0.5225], ["N", 0.8333, 0.1667, 0.5225], ["Ga", 0.0, 0.5, 0.4813], ["Ga", 0.1667, 0.8333, 0.4813], ["Ga", 0.0, 0.0, 0.4813], ["Ga", 0.1667, 0.3333, 0.4813], ["Ga", 0.3333, 0.6667, 0.4813], ["Ga", 0.3333, 0.1667, 0.4813], ["Ga", 0.5, 0.5, 0.4813], ["Ga", 0.6667, 0.8333, 0.4813], ["Ga", 0.5, 0.0, 0.4813], ["Ga", 0.6667, 0.3333, 0.4813], ["Ga", 0.8333, 0.6667, 0.4813], ["Ga", 0.8333, 0.1667, 0.4813], ["N", 0.1667, 0.6667, 0.4679], ["N", 0.3333, 1.0, 0.4679], ["N", 0.1667, 0.1667, 0.4679], ["N", 0.3333, 0.5, 0.4679], ["N", 0.5, 0.8333, 0.4679], ["N", 0.5, 0.3333, 0.4679], ["N", 0.6667, 0.6667, 0.4679], ["N", 0.8333, 1.0, 0.4679], ["N", 0.6667, 0.1667, 0.4679], ["N", 0.8333, 0.5, 0.4679], ["N", 0.0, 0.8333, 0.4679], ["N", 1.0, 0.3333, 0.4679], ["Ga", 0.1667, 0.6667, 0.4267], ["Ga", 0.3333, 1.0, 0.4267], ["Ga", 0.1667, 0.1667, 0.4267], ["Ga", 0.3333, 0.5, 0.4267], ["Ga", 0.5, 0.8333, 0.4267], ["Ga", 0.5, 0.3333, 0.4267], ["Ga", 0.6667, 0.6667, 0.4267], ["Ga", 0.8333, 1.0, 0.4267], ["Ga", 0.6667, 0.1667, 0.4267], ["Ga", 0.8333, 0.5, 0.4267], ["Ga", 0.0, 0.8333, 0.4267], ["Ga", 1.0, 0.3333, 0.4267], ["N", 0.0, 0.5, 0.4132], ["N", 0.1667, 0.8333, 0.4132], ["N", 0.0, 0.0, 0.4132], ["N", 0.1667, 0.3333, 0.4132], ["N", 0.3333, 0.6667, 0.4132], ["N", 0.3333, 0.1667, 0.4132], ["N", 0.5, 0.5, 0.4132], ["N", 0.6667, 0.8333, 0.4132], ["N", 0.5, 0.0, 0.4132], ["N", 0.6667, 0.3333, 0.4132], ["N", 0.8333, 0.6667, 0.4132], ["N", 0.8333, 0.1667, 0.4132], ["Ga", 0.0, 0.5, 0.372], ["Ga", 0.1667, 0.8333, 0.372], ["Ga", 0.0, 0.0, 0.372], ["Ga", 0.1667, 0.3333, 0.372], ["Ga", 0.3333, 0.6667, 0.372], ["Ga", 0.3333, 0.1667, 0.372], ["Ga", 0.5, 0.5, 0.372], ["Ga", 0.6667, 0.8333, 0.372], ["Ga", 0.5, 0.0, 0.372], ["Ga", 0.6667, 0.3333, 0.372], ["Ga", 0.8333, 0.6667, 0.372], ["Ga", 0.8333, 0.1667, 0.372], ["N", 0.1667, 0.6667, 0.3585], ["N", 0.3333, 1.0, 0.3585], ["N", 0.1667, 0.1667, 0.3585], ["N", 0.3333, 0.5, 0.3585], ["N", 0.5, 0.8333, 0.3585], ["N", 0.5, 0.3333, 0.3585], ["N", 0.6667, 0.6667, 0.3585], ["N", 0.8333, 1.0, 0.3585], ["N", 0.6667, 0.1667, 0.3585], ["N", 0.8333, 0.5, 0.3585], ["N", 0.0, 0.8333, 0.3585], ["N", 1.0, 0.3333, 0.3585], ["H", 0.3333, 1.0, 0.337], ["H", 0.1667, 0.1667, 0.337], ["H", 0.3333, 0.5, 0.337], ["H", 0.5, 0.8333, 0.337], ["H", 0.6667, 0.6667, 0.337], ["H", 0.6667, 0.1667, 0.337], ["H", 0.8333, 0.5, 0.337], ["H", 0.0, 0.8333, 0.337], ["H", 1.0, 0.3333, 0.337], ["Ga", 0.0046, 0.5043, 0.9978], ["Ga", 0.1636, 0.8379, 0.0021], ["Ga", 0.9995, 0.9972, 0.0009], ["Ga", 0.1604, 0.3295, 0.9995], ["Ga", 0.3306, 0.6603, 0.0022], ["Ga", 0.3335, 0.1664, 0.0004], ["Ga", 0.4876, 0.4831, 0.9981], ["Ga", 0.6578, 0.8266, 0.9967], ["Ga", 0.4917, 0.9935, 0.002], ["Ga", 0.665, 0.3291, 0.0069], ["Ga", 0.8326, 0.665, 0.0004], ["Ga", 0.836, 0.1651, 0.0012], ["N", 0.166, 0.6692, 0.0136], ["N", 0.3318, 0.9995, 0.0159], ["N", 0.1661, 0.1676, 0.0134], ["N", 0.3288, 0.4929, 0.0137], ["N", 0.4975, 0.8301, 0.0137], ["N", 0.5011, 0.3299, 0.0155], ["N", 0.6585, 0.6577, 0.0103], ["N", 0.827, 0.9914, 0.0125], ["N", 0.6635, 0.16, 0.0127], ["N", 0.8342, 0.4964, 0.0126], ["N", 0.9946, 0.83, 0.0152], ["N", 0.9984, 0.3371, 0.014], ["Ga", 0.1665, 0.6671, 0.0547], ["Ga", 0.333, 0.0001, 0.0558], ["Ga", 0.1668, 0.1674, 0.0545], ["Ga", 0.3326, 0.4982, 0.0547], ["Ga", 0.5003, 0.8327, 0.0548], ["Ga", 0.4987, 0.3331, 0.056], ["Ga", 0.665, 0.6655, 0.0533], ["Ga", 0.8322, 0.9976, 0.0541], ["Ga", 0.6664, 0.1644, 0.0555], ["Ga", 0.8358, 0.5013, 0.055], ["Ga", 0.9998, 0.8335, 0.0555], ["Ga", 0.0008, 0.3349, 0.0547], ["N", 0.0, 0.5, 0.0682], ["N", 0.1667, 0.8333, 0.0682], ["N", 0.0, 0.0, 0.0682], ["N", 0.1667, 0.3333, 0.0682], ["N", 0.3333, 0.6667, 0.0682], ["N", 0.3333, 0.1667, 0.0682], ["N", 0.5, 0.5, 0.0682], ["N", 0.6667, 0.8333, 0.0682], ["N", 0.5, 0.0, 0.0682], ["N", 0.6667, 0.3333, 0.0682], ["N", 0.8333, 0.6667, 0.0682], ["N", 0.8333, 0.1667, 0.0682], ["Ga", 0.0, 0.5, 0.1094], ["Ga", 0.1667, 0.8333, 0.1094], ["Ga", 0.0, 0.0, 0.1094], ["Ga", 0.1667, 0.3333, 0.1094], ["Ga", 0.3333, 0.6667, 0.1094], ["Ga", 0.3333, 0.1667, 0.1094], ["Ga", 0.5, 0.5, 0.1094], ["Ga", 0.6667, 0.8333, 0.1094], ["Ga", 0.5, 0.0, 0.1094], ["Ga", 0.6667, 0.3333, 0.1094], ["Ga", 0.8333, 0.6667, 0.1094], ["Ga", 0.8333, 0.1667, 0.1094], ["N", 0.1667, 0.6667, 0.1228], ["N", 0.3333, 1.0, 0.1228], ["N", 0.1667, 0.1667, 0.1228], ["N", 0.3333, 0.5, 0.1228], ["N", 0.5, 0.8333, 0.1228], ["N", 0.5, 0.3333, 0.1228], ["N", 0.6667, 0.6667, 0.1228], ["N", 0.8333, 1.0, 0.1228], ["N", 0.6667, 0.1667, 0.1228], ["N", 0.8333, 0.5, 0.1228], ["N", 0.0, 0.8333, 0.1228], ["N", 1.0, 0.3333, 0.1228], ["Ga", 0.1667, 0.6667, 0.164], ["Ga", 0.3333, 1.0, 0.164], ["Ga", 0.1667, 0.1667, 0.164], ["Ga", 0.3333, 0.5, 0.164], ["Ga", 0.5, 0.8333, 0.164], ["Ga", 0.5, 0.3333, 0.164], ["Ga", 0.6667, 0.6667, 0.164], ["Ga", 0.8333, 1.0, 0.164], ["Ga", 0.6667, 0.1667, 0.164], ["Ga", 0.8333, 0.5, 0.164], ["Ga", 0.0, 0.8333, 0.164], ["Ga", 1.0, 0.3333, 0.164], ["N", 0.0, 0.5, 0.1775], ["N", 0.1667, 0.8333, 0.1775], ["N", 0.0, 0.0, 0.1775], ["N", 0.1667, 0.3333, 0.1775], ["N", 0.3333, 0.6667, 0.1775], ["N", 0.3333, 0.1667, 0.1775], ["N", 0.5, 0.5, 0.1775], ["N", 0.6667, 0.8333, 0.1775], ["N", 0.5, 0.0, 0.1775], ["N", 0.6667, 0.3333, 0.1775], ["N", 0.8333, 0.6667, 0.1775], ["N", 0.8333, 0.1667, 0.1775], ["Ga", 0.0, 0.5, 0.2187], ["Ga", 0.1667, 0.8333, 0.2187], ["Ga", 0.0, 0.0, 0.2187], ["Ga", 0.1667, 0.3333, 0.2187], ["Ga", 0.3333, 0.6667, 0.2187], ["Ga", 0.3333, 0.1667, 0.2187], ["Ga", 0.5, 0.5, 0.2187], ["Ga", 0.6667, 0.8333, 0.2187], ["Ga", 0.5, 0.0, 0.2187], ["Ga", 0.6667, 0.3333, 0.2187], ["Ga", 0.8333, 0.6667, 0.2187], ["Ga", 0.8333, 0.1667, 0.2187], ["N", 0.1667, 0.6667, 0.2322], ["N", 0.3333, 1.0, 0.2322], ["N", 0.1667, 0.1667, 0.2322], ["N", 0.3333, 0.5, 0.2322], ["N", 0.5, 0.8333, 0.2322], ["N", 0.5, 0.3333, 0.2322], ["N", 0.6667, 0.6667, 0.2322], ["N", 0.8333, 1.0, 0.2322], ["N", 0.6667, 0.1667, 0.2322], ["N", 0.8333, 0.5, 0.2322], ["N", 0.0, 0.8333, 0.2322], ["N", 1.0, 0.3333, 0.2322], ["H", 0.3333, 1.0, 0.2537], ["H", 0.1667, 0.1667, 0.2537], ["H", 0.3333, 0.5, 0.2537], ["H", 0.5, 0.8333, 0.2537], ["H", 0.6667, 0.6667, 0.2537], ["H", 0.6667, 0.1667, 0.2537], ["H", 0.8333, 0.5, 0.2537], ["H", 0.0, 0.8333, 0.2537], ["H", 1.0, 0.3333, 0.2537], ["O", 0.967, 0.2182, 0.9206], ["B", 0.7598, 0.7378, 0.7313], ["Al", 0.7994, 0.3456, 0.8195], ["O", 0.7053, 0.5145, 0.9355], ["Al", 0.2005, 0.6419, 0.8862], ["O", 0.4765, 0.6967, 0.6665], ["N", 0.2054, 0.479, 0.6756], ["N", 0.7165, 0.0389, 0.7417], ["O", 0.3553, 0.1569, 0.627], ["O", 0.0061, 0.0611, 0.6287], ["O", 0.4459, 0.3011, 0.9213], ["O", 0.9488, 0.292, 0.7548], ["Al", 0.333, 0.8807, 0.7072], ["O", 0.8619, 0.6975, 0.7926], ["O", 0.9518, 0.5343, 0.7122], ["O", 0.478, 0.1883, 0.7695], ["O", 0.4819, 0.4864, 0.63], ["O", 0.6835, 0.8748, 0.6275], ["Al", 0.5707, 0.4173, 0.6534], ["N", 0.3058, 0.1503, 0.8511], ["B", 0.8567, 0.17, 0.85], ["O", 0.5067, 0.7226, 0.8209], ["B", 0.4344, 0.3482, 0.698], ["O", 0.792, 0.5051, 0.8252], ["O", 0.4746, 0.0612, 0.7142], ["N", 0.156, 0.5414, 0.8516], ["Al", 0.0197, 0.4693, 0.7424], ["Al", 0.1801, 0.508, 0.9439], ["N", 0.5291, 0.2709, 0.8193], ["B", 0.6134, 0.6897, 0.8237], ["B", 0.3309, 0.9998, 0.9592], ["B", 0.4548, 0.746, 0.7353], ["N", 0.8705, 0.6374, 0.6311], ["N", 0.2008, 0.4826, 0.9064], ["B", 0.0564, 0.64, 0.6959], ["O", 0.7093, 0.736, 0.7055], ["O", 0.1404, 0.7534, 0.8754], ["Al", 0.0808, 0.2985, 0.8932], ["B", 0.1876, 0.8095, 0.657], ["Al", 0.7607, 0.2097, 0.7575], ["O", 0.0488, 0.8726, 0.7611], ["B", 0.0953, 0.9522, 0.9486], ["O", 0.0408, 0.21, 0.6679], ["Al", 0.3744, 0.5382, 0.8903], ["O", 0.9432, 0.6615, 0.9184], ["Al", 0.9402, 0.6805, 0.7613], ["O", 0.1088, 0.3358, 0.961], ["N", 0.7086, 0.261, 0.7886], ["Al", 0.3389, 0.6021, 0.8379], ["N", 0.0565, 0.7129, 0.6718], ["O", 0.4708, 0.8396, 0.712], ["O", 0.5309, 0.9658, 0.6295], ["Al", 0.6357, 0.7625, 0.9252], ["Al", 0.581, 0.4582, 0.908], ["O", 0.7178, 0.3011, 0.731], ["B", 0.7805, 0.1735, 0.6611], ["B", 0.9715, 0.2344, 0.9481], ["O", 0.7972, 0.8111, 0.9146], ["B", 0.8922, 0.6433, 0.8163], ["Al", 0.6148, 0.4517, 0.838], ["B", 0.9875, 0.1853, 0.7507], ["O", 0.3314, 0.6641, 0.6261], ["O", 0.5807, 0.5595, 0.8178], ["O", 0.9468, 0.9689, 0.8151], ["Al", 0.4293, 0.8047, 0.6487], ["B", 0.4115, 0.2775, 0.9486], ["O", 0.9671, 0.8125, 0.8664], ["O", 0.6202, 0.4505, 0.8737], ["O", 0.3297, 0.6363, 0.9632], ["N", 0.9894, 0.2798, 0.8597], ["O", 0.5215, 0.5879, 0.9116], ["Al", 0.3492, 0.528, 0.6461], ["O", 0.1962, 0.671, 0.7043], ["B", 0.1995, 0.5464, 0.7004], ["B", 0.2365, 0.1768, 0.8699], ["O", 0.2776, 0.6676, 0.8067], ["B", 0.2048, 0.1867, 0.7283], ["Al", 0.7433, 0.4611, 0.7126], ["Al", 0.8313, 0.4591, 0.646], ["Al", 0.443, 0.806, 0.7964], ["Al", 0.4189, 0.7986, 0.944], ["O", 0.3699, 0.4828, 0.8564], ["N", 0.1815, 0.8893, 0.9618], ["O", 0.8019, 0.6298, 0.7356], ["Al", 0.6133, 0.0189, 0.7113], ["O", 0.0535, 0.5519, 0.9589], ["O", 0.7768, 0.1255, 0.6323], ["N", 0.0747, 0.1895, 0.7298], ["N", 0.138, 0.8248, 0.6309], ["O", 0.435, 0.2565, 0.6708], ["O", 0.1705, 0.2033, 0.888], ["O", 0.5446, 0.3635, 0.717], ["Al", 0.0528, 0.3716, 0.6502], ["O", 0.5293, 0.8404, 0.9132], ["O", 0.869, 0.3107, 0.6667], ["O", 0.5342, 0.9615, 0.8712], ["O", 0.4467, 0.6267, 0.7271], ["N", 0.028, 0.7077, 0.8282], ["O", 0.1875, 0.1135, 0.6633], ["N", 0.7943, 0.027, 0.8434], ["Al", 0.1517, 0.3138, 0.6994], ["Al", 0.097, 0.7186, 0.9407], ["O", 0.9135, 0.0681, 0.7685], ["Al", 0.5367, 0.645, 0.6956], ["O", 0.1947, 0.8701, 0.7265], ["O", 0.6633, 0.3579, 0.6288], ["O", 0.4888, 0.479, 0.6818], ["Al", 0.5211, 0.2131, 0.7344], ["O", 0.5165, 0.9684, 0.8107], ["O", 0.7299, 0.4657, 0.6757], ["B", 0.4112, 0.2, 0.8338], ["B", 0.5696, 0.2352, 0.7913], ["B", 0.0454, 0.4062, 0.8449], ["N", 0.7848, 0.8386, 0.7528], ["O", 0.429, 0.9507, 0.9619], ["O", 0.74, 0.7879, 0.8332], ["B", 0.1606, 0.948, 0.7427], ["O", 0.2485, 0.7326, 0.9233], ["O", 0.1526, 0.4617, 0.7236], ["O", 0.3909, 0.7128, 0.8752], ["O", 0.0291, 0.0053, 0.9633], ["O", 0.8957, 0.6783, 0.9643], ["O", 0.2311, 0.0898, 0.7415], ["O", 0.6907, 0.0705, 0.6782], ["B", 0.4891, 0.8467, 0.8855], ["O", 0.4085, 0.38, 0.9659], ["O", 0.984, 0.4622, 0.6286], ["O", 0.7503, 0.2116, 0.8454], ["N", 0.2982, 0.2929, 0.71], ["B", 0.0486, 0.7606, 0.8571], ["B", 0.8338, 0.9326, 0.8316], ["O", 0.0159, 0.5789, 0.7679], ["O", 0.9833, 0.4153, 0.8184], ["O", 0.8545, 0.1754, 0.9638], ["Al", 0.9199, 0.8951, 0.7822], ["Al", 0.9449, 0.8198, 0.9017], ["B", 0.6667, 0.9845, 0.6309], ["B", 0.7885, 0.9718, 0.7517], ["B", 0.0769, 0.124, 0.6521], ["Al", 0.1089, 0.6067, 0.8189], ["O", 0.3229, 0.8632, 0.668], ["O", 0.1914, 0.3814, 0.6274], ["O", 0.5984, 0.8053, 0.9594], ["O", 0.4438, 0.7883, 0.7607], ["Al", 0.6237, 0.0236, 0.8394], ["N", 0.3716, 0.1434, 0.9624], ["B", 0.9998, 0.7227, 0.6428], ["B", 0.8369, 0.6118, 0.9392], ["B", 0.3212, 0.1718, 0.6532], ["O", 0.0928, 0.9383, 0.9206]]}, "structure_after_r2scan": {"lattice_angstrom": [[9.567, 5.524, 0.0], [-9.567, 5.524, 0.0], [0.0, 0.0, 47.5]], "sites_fractional": [["Ga", 0.0007, 0.5015, 0.5901], ["Ga", 0.1647, 0.837, 0.5921], ["Ga", 0.0043, 0.009, 0.5921], ["Ga", 0.1733, 0.3393, 0.5902], ["Ga", 0.3318, 0.6681, 0.5877], ["Ga", 0.3351, 0.1671, 0.5898], ["Ga", 0.5001, 0.5007, 0.5909], ["Ga", 0.6707, 0.8338, 0.5893], ["Ga", 0.5001, 0.9981, 0.5893], ["Ga", 0.6644, 0.3378, 0.5907], ["Ga", 0.8407, 0.6665, 0.5934], ["Ga", 0.8351, 0.1688, 0.5893], ["N", 0.1643, 0.6696, 0.5769], ["N", 0.3348, 0.9983, 0.5774], ["N", 0.1711, 0.1716, 0.5771], ["N", 0.3378, 0.5044, 0.5758], ["N", 0.5029, 0.8342, 0.576], ["N", 0.4996, 0.3353, 0.5765], ["N", 0.6716, 0.6669, 0.5787], ["N", 0.8363, 0.0042, 0.5767], ["N", 0.6665, 0.1687, 0.5782], ["N", 0.8339, 0.4988, 0.5765], ["N", 0.0, 0.8403, 0.578], ["N", 0.0015, 0.3329, 0.5773], ["Ga", 0.1656, 0.6673, 0.536], ["Ga", 0.3328, 0.999, 0.5361], ["Ga", 0.1669, 0.167, 0.5362], ["Ga", 0.3343, 0.5002, 0.5355], ["Ga", 0.5006, 0.8334, 0.5354], ["Ga", 0.5, 0.3339, 0.5359], ["Ga", 0.668, 0.6662, 0.5369], ["Ga", 0.8346, 0.0006, 0.5359], ["Ga", 0.6666, 0.1676, 0.5362], ["Ga", 0.8334, 0.5004, 0.5362], ["Ga", 0.9994, 0.8341, 0.537], ["Ga", 0.0004, 0.3335, 0.536], ["N", 0.0, 0.5, 0.5225], ["N", 0.1667, 0.8333, 0.5225], ["N", 0.0, 0.0, 0.5225], ["N", 0.1667, 0.3333, 0.5225], ["N", 0.3333, 0.6667, 0.5225], ["N", 0.3333, 0.1667, 0.5225], ["N", 0.5, 0.5, 0.5225], ["N", 0.6667, 0.8333, 0.5225], ["N", 0.5, 0.0, 0.5225], ["N", 0.6667, 0.3333, 0.5225], ["N", 0.8333, 0.6667, 0.5225], ["N", 0.8333, 0.1667, 0.5225], ["Ga", 0.0, 0.5, 0.4813], ["Ga", 0.1667, 0.8333, 0.4813], ["Ga", 0.0, 0.0, 0.4813], ["Ga", 0.1667, 0.3333, 0.4813], ["Ga", 0.3333, 0.6667, 0.4813], ["Ga", 0.3333, 0.1667, 0.4813], ["Ga", 0.5, 0.5, 0.4813], ["Ga", 0.6667, 0.8333, 0.4813], ["Ga", 0.5, 0.0, 0.4813], ["Ga", 0.6667, 0.3333, 0.4813], ["Ga", 0.8333, 0.6667, 0.4813], ["Ga", 0.8333, 0.1667, 0.4813], ["N", 0.1667, 0.6667, 0.4679], ["N", 0.3333, 1.0, 0.4679], ["N", 0.1667, 0.1667, 0.4679], ["N", 0.3333, 0.5, 0.4679], ["N", 0.5, 0.8333, 0.4679], ["N", 0.5, 0.3333, 0.4679], ["N", 0.6667, 0.6667, 0.4679], ["N", 0.8333, 1.0, 0.4679], ["N", 0.6667, 0.1667, 0.4679], ["N", 0.8333, 0.5, 0.4679], ["N", 0.0, 0.8333, 0.4679], ["N", 1.0, 0.3333, 0.4679], ["Ga", 0.1667, 0.6667, 0.4267], ["Ga", 0.3333, 1.0, 0.4267], ["Ga", 0.1667, 0.1667, 0.4267], ["Ga", 0.3333, 0.5, 0.4267], ["Ga", 0.5, 0.8333, 0.4267], ["Ga", 0.5, 0.3333, 0.4267], ["Ga", 0.6667, 0.6667, 0.4267], ["Ga", 0.8333, 1.0, 0.4267], ["Ga", 0.6667, 0.1667, 0.4267], ["Ga", 0.8333, 0.5, 0.4267], ["Ga", 0.0, 0.8333, 0.4267], ["Ga", 1.0, 0.3333, 0.4267], ["N", 0.0, 0.5, 0.4132], ["N", 0.1667, 0.8333, 0.4132], ["N", 0.0, 0.0, 0.4132], ["N", 0.1667, 0.3333, 0.4132], ["N", 0.3333, 0.6667, 0.4132], ["N", 0.3333, 0.1667, 0.4132], ["N", 0.5, 0.5, 0.4132], ["N", 0.6667, 0.8333, 0.4132], ["N", 0.5, 0.0, 0.4132], ["N", 0.6667, 0.3333, 0.4132], ["N", 0.8333, 0.6667, 0.4132], ["N", 0.8333, 0.1667, 0.4132], ["Ga", 0.0, 0.5, 0.372], ["Ga", 0.1667, 0.8333, 0.372], ["Ga", 0.0, 0.0, 0.372], ["Ga", 0.1667, 0.3333, 0.372], ["Ga", 0.3333, 0.6667, 0.372], ["Ga", 0.3333, 0.1667, 0.372], ["Ga", 0.5, 0.5, 0.372], ["Ga", 0.6667, 0.8333, 0.372], ["Ga", 0.5, 0.0, 0.372], ["Ga", 0.6667, 0.3333, 0.372], ["Ga", 0.8333, 0.6667, 0.372], ["Ga", 0.8333, 0.1667, 0.372], ["N", 0.1667, 0.6667, 0.3585], ["N", 0.3333, 1.0, 0.3585], ["N", 0.1667, 0.1667, 0.3585], ["N", 0.3333, 0.5, 0.3585], ["N", 0.5, 0.8333, 0.3585], ["N", 0.5, 0.3333, 0.3585], ["N", 0.6667, 0.6667, 0.3585], ["N", 0.8333, 1.0, 0.3585], ["N", 0.6667, 0.1667, 0.3585], ["N", 0.8333, 0.5, 0.3585], ["N", 0.0, 0.8333, 0.3585], ["N", 1.0, 0.3333, 0.3585], ["H", 0.3333, 1.0, 0.337], ["H", 0.1667, 0.1667, 0.337], ["H", 0.3333, 0.5, 0.337], ["H", 0.5, 0.8333, 0.337], ["H", 0.6667, 0.6667, 0.337], ["H", 0.6667, 0.1667, 0.337], ["H", 0.8333, 0.5, 0.337], ["H", 0.0, 0.8333, 0.337], ["H", 1.0, 0.3333, 0.337], ["Ga", 0.0062, 0.5055, 0.9973], ["Ga", 0.1642, 0.839, 0.0014], ["Ga", 0.0003, 0.9981, 0.0008], ["Ga", 0.1627, 0.3309, 0.9989], ["Ga", 0.3319, 0.6617, 0.0018], ["Ga", 0.3345, 0.1679, 0.0001], ["Ga", 0.4882, 0.4843, 0.998], ["Ga", 0.6588, 0.828, 0.9966], ["Ga", 0.4925, 0.9943, 0.0015], ["Ga", 0.6656, 0.3298, 0.006], ["Ga", 0.833, 0.6659, 0.0004], ["Ga", 0.838, 0.1664, 0.0005], ["N", 0.1672, 0.6706, 0.0134], ["N", 0.3326, 0.0004, 0.0157], ["N", 0.1673, 0.169, 0.0135], ["N", 0.3297, 0.4944, 0.0138], ["N", 0.4984, 0.8313, 0.0137], ["N", 0.5021, 0.3308, 0.0154], ["N", 0.6593, 0.6589, 0.0105], ["N", 0.8283, 0.9927, 0.0125], ["N", 0.665, 0.1609, 0.0124], ["N", 0.8354, 0.497, 0.0126], ["N", 0.9962, 0.8312, 0.0152], ["N", 0.0001, 0.3384, 0.0138], ["Ga", 0.1665, 0.6673, 0.0544], ["Ga", 0.3329, 0.0001, 0.0555], ["Ga", 0.167, 0.1677, 0.0544], ["Ga", 0.3324, 0.4983, 0.0545], ["Ga", 0.5003, 0.8328, 0.0546], ["Ga", 0.4988, 0.3332, 0.0557], ["Ga", 0.6649, 0.6656, 0.0532], ["Ga", 0.8323, 0.9978, 0.0539], ["Ga", 0.6665, 0.1645, 0.055], ["Ga", 0.8359, 0.5012, 0.0547], ["Ga", 0.0001, 0.8338, 0.0553], ["Ga", 0.001, 0.3351, 0.0543], ["N", 0.0, 0.5, 0.0682], ["N", 0.1667, 0.8333, 0.0682], ["N", 0.0, 0.0, 0.0682], ["N", 0.1667, 0.3333, 0.0682], ["N", 0.3333, 0.6667, 0.0682], ["N", 0.3333, 0.1667, 0.0682], ["N", 0.5, 0.5, 0.0682], ["N", 0.6667, 0.8333, 0.0682], ["N", 0.5, 0.0, 0.0682], ["N", 0.6667, 0.3333, 0.0682], ["N", 0.8333, 0.6667, 0.0682], ["N", 0.8333, 0.1667, 0.0682], ["Ga", 0.0, 0.5, 0.1094], ["Ga", 0.1667, 0.8333, 0.1094], ["Ga", 0.0, 0.0, 0.1094], ["Ga", 0.1667, 0.3333, 0.1094], ["Ga", 0.3333, 0.6667, 0.1094], ["Ga", 0.3333, 0.1667, 0.1094], ["Ga", 0.5, 0.5, 0.1094], ["Ga", 0.6667, 0.8333, 0.1094], ["Ga", 0.5, 0.0, 0.1094], ["Ga", 0.6667, 0.3333, 0.1094], ["Ga", 0.8333, 0.6667, 0.1094], ["Ga", 0.8333, 0.1667, 0.1094], ["N", 0.1667, 0.6667, 0.1228], ["N", 0.3333, 1.0, 0.1228], ["N", 0.1667, 0.1667, 0.1228], ["N", 0.3333, 0.5, 0.1228], ["N", 0.5, 0.8333, 0.1228], ["N", 0.5, 0.3333, 0.1228], ["N", 0.6667, 0.6667, 0.1228], ["N", 0.8333, 1.0, 0.1228], ["N", 0.6667, 0.1667, 0.1228], ["N", 0.8333, 0.5, 0.1228], ["N", 0.0, 0.8333, 0.1228], ["N", 1.0, 0.3333, 0.1228], ["Ga", 0.1667, 0.6667, 0.164], ["Ga", 0.3333, 1.0, 0.164], ["Ga", 0.1667, 0.1667, 0.164], ["Ga", 0.3333, 0.5, 0.164], ["Ga", 0.5, 0.8333, 0.164], ["Ga", 0.5, 0.3333, 0.164], ["Ga", 0.6667, 0.6667, 0.164], ["Ga", 0.8333, 1.0, 0.164], ["Ga", 0.6667, 0.1667, 0.164], ["Ga", 0.8333, 0.5, 0.164], ["Ga", 0.0, 0.8333, 0.164], ["Ga", 1.0, 0.3333, 0.164], ["N", 0.0, 0.5, 0.1775], ["N", 0.1667, 0.8333, 0.1775], ["N", 0.0, 0.0, 0.1775], ["N", 0.1667, 0.3333, 0.1775], ["N", 0.3333, 0.6667, 0.1775], ["N", 0.3333, 0.1667, 0.1775], ["N", 0.5, 0.5, 0.1775], ["N", 0.6667, 0.8333, 0.1775], ["N", 0.5, 0.0, 0.1775], ["N", 0.6667, 0.3333, 0.1775], ["N", 0.8333, 0.6667, 0.1775], ["N", 0.8333, 0.1667, 0.1775], ["Ga", 0.0, 0.5, 0.2187], ["Ga", 0.1667, 0.8333, 0.2187], ["Ga", 0.0, 0.0, 0.2187], ["Ga", 0.1667, 0.3333, 0.2187], ["Ga", 0.3333, 0.6667, 0.2187], ["Ga", 0.3333, 0.1667, 0.2187], ["Ga", 0.5, 0.5, 0.2187], ["Ga", 0.6667, 0.8333, 0.2187], ["Ga", 0.5, 0.0, 0.2187], ["Ga", 0.6667, 0.3333, 0.2187], ["Ga", 0.8333, 0.6667, 0.2187], ["Ga", 0.8333, 0.1667, 0.2187], ["N", 0.1667, 0.6667, 0.2322], ["N", 0.3333, 1.0, 0.2322], ["N", 0.1667, 0.1667, 0.2322], ["N", 0.3333, 0.5, 0.2322], ["N", 0.5, 0.8333, 0.2322], ["N", 0.5, 0.3333, 0.2322], ["N", 0.6667, 0.6667, 0.2322], ["N", 0.8333, 1.0, 0.2322], ["N", 0.6667, 0.1667, 0.2322], ["N", 0.8333, 0.5, 0.2322], ["N", 0.0, 0.8333, 0.2322], ["N", 1.0, 0.3333, 0.2322], ["H", 0.3333, 1.0, 0.2537], ["H", 0.1667, 0.1667, 0.2537], ["H", 0.3333, 0.5, 0.2537], ["H", 0.5, 0.8333, 0.2537], ["H", 0.6667, 0.6667, 0.2537], ["H", 0.6667, 0.1667, 0.2537], ["H", 0.8333, 0.5, 0.2537], ["H", 0.0, 0.8333, 0.2537], ["H", 1.0, 0.3333, 0.2537], ["O", 0.976, 0.2182, 0.9202], ["B", 0.7567, 0.7445, 0.7322], ["Al", 0.8021, 0.3519, 0.82], ["O", 0.7087, 0.5173, 0.9354], ["Al", 0.2043, 0.6444, 0.8856], ["O", 0.4776, 0.7056, 0.6667], ["N", 0.2048, 0.4888, 0.6755], ["N", 0.7173, 0.0481, 0.7415], ["O", 0.3584, 0.1601, 0.627], ["O", 0.0073, 0.0731, 0.6279], ["O", 0.4493, 0.306, 0.9216], ["O", 0.9477, 0.2997, 0.7549], ["Al", 0.332, 0.8925, 0.7077], ["O", 0.8637, 0.7056, 0.7934], ["O", 0.95, 0.5421, 0.7119], ["O", 0.4779, 0.1963, 0.7701], ["O", 0.4827, 0.4933, 0.63], ["O", 0.6899, 0.8829, 0.6273], ["Al", 0.5718, 0.4261, 0.654], ["N", 0.3031, 0.1319, 0.8515], ["B", 0.8579, 0.1747, 0.851], ["O", 0.5084, 0.7246, 0.8193], ["B", 0.4323, 0.3574, 0.6984], ["O", 0.7943, 0.5111, 0.8257], ["O", 0.4745, 0.0726, 0.7142], ["N", 0.1605, 0.5452, 0.8515], ["Al", 0.0157, 0.4756, 0.7424], ["Al", 0.1846, 0.5107, 0.9433], ["N", 0.5291, 0.2746, 0.8203], ["B", 0.6152, 0.6931, 0.8238], ["B", 0.3328, 0.0012, 0.9589], ["B", 0.4503, 0.7551, 0.7351], ["N", 0.8687, 0.6429, 0.6314], ["N", 0.206, 0.4856, 0.9059], ["B", 0.0547, 0.6499, 0.6963], ["O", 0.7064, 0.7421, 0.7063], ["O", 0.1428, 0.7557, 0.8761], ["Al", 0.0884, 0.3009, 0.8924], ["B", 0.185, 0.819, 0.6574], ["Al", 0.7601, 0.2176, 0.7579], ["O", 0.0474, 0.883, 0.7614], ["B", 0.0982, 0.9564, 0.9484], ["O", 0.0406, 0.2179, 0.6677], ["Al", 0.3796, 0.543, 0.8894], ["O", 0.9473, 0.6683, 0.9189], ["Al", 0.9396, 0.69, 0.762], ["O", 0.1128, 0.3392, 0.9608], ["N", 0.7093, 0.2692, 0.7891], ["Al", 0.3421, 0.6065, 0.837], ["N", 0.0543, 0.7236, 0.6722], ["O", 0.4692, 0.8502, 0.7118], ["O", 0.5314, 0.9676, 0.6295], ["Al", 0.6394, 0.7665, 0.9249], ["Al", 0.5844, 0.4622, 0.908], ["O", 0.717, 0.3106, 0.7314], ["B", 0.7796, 0.1814, 0.6613], ["B", 0.9773, 0.2354, 0.9476], ["O", 0.8019, 0.8131, 0.9155], ["B", 0.8938, 0.6501, 0.817], ["Al", 0.616, 0.4554, 0.838], ["B", 0.9854, 0.1924, 0.7507], ["O", 0.3327, 0.6716, 0.6262], ["O", 0.5861, 0.5645, 0.8173], ["O", 0.9396, 0.9723, 0.8159], ["Al", 0.4245, 0.8107, 0.6497], ["B", 0.4132, 0.2794, 0.9486], ["O", 0.9736, 0.8208, 0.8666], ["O", 0.6201, 0.4531, 0.8737], ["O", 0.3328, 0.6387, 0.9632], ["N", 0.9929, 0.2842, 0.8598], ["O", 0.5249, 0.5921, 0.9115], ["Al", 0.3506, 0.5356, 0.647], ["O", 0.1946, 0.6804, 0.7042], ["B", 0.1983, 0.5557, 0.7004], ["B", 0.2421, 0.1734, 0.8696], ["O", 0.2794, 0.6763, 0.8069], ["B", 0.2022, 0.1947, 0.7282], ["Al", 0.742, 0.4705, 0.7133], ["Al", 0.8309, 0.4654, 0.6468], ["Al", 0.4449, 0.8131, 0.7964], ["Al", 0.4234, 0.8009, 0.9437], ["O", 0.3761, 0.4893, 0.8556], ["N", 0.1833, 0.8911, 0.9614], ["O", 0.8008, 0.6381, 0.7361], ["Al", 0.6125, 0.0288, 0.7116], ["O", 0.0574, 0.5546, 0.9586], ["O", 0.7765, 0.1319, 0.6324], ["N", 0.0713, 0.1962, 0.7294], ["N", 0.1359, 0.8315, 0.6309], ["O", 0.4352, 0.2647, 0.6705], ["O", 0.1837, 0.2124, 0.8873], ["O", 0.5425, 0.3725, 0.7172], ["Al", 0.0545, 0.3798, 0.6504], ["O", 0.5342, 0.8448, 0.9131], ["O", 0.8677, 0.3187, 0.6667], ["O", 0.5302, 0.9675, 0.8719], ["O", 0.4376, 0.634, 0.7264], ["N", 0.0299, 0.712, 0.8287], ["O", 0.1884, 0.1223, 0.6622], ["N", 0.7927, 0.0302, 0.8458], ["Al", 0.1492, 0.3226, 0.6999], ["Al", 0.1023, 0.7208, 0.9399], ["O", 0.9143, 0.0756, 0.7687], ["Al", 0.5351, 0.6533, 0.6961], ["O", 0.1926, 0.8802, 0.7266], ["O", 0.664, 0.3653, 0.629], ["O", 0.4869, 0.4875, 0.6818], ["Al", 0.52, 0.2228, 0.7351], ["O", 0.5226, 0.9751, 0.8111], ["O", 0.7294, 0.4736, 0.6761], ["B", 0.4118, 0.1966, 0.8348], ["B", 0.5703, 0.2421, 0.7919], ["B", 0.0479, 0.4103, 0.8449], ["N", 0.7805, 0.8451, 0.7536], ["O", 0.4304, 0.951, 0.9621], ["O", 0.7362, 0.7904, 0.8358], ["B", 0.1592, 0.9584, 0.743], ["O", 0.2538, 0.7346, 0.9233], ["O", 0.1476, 0.4684, 0.7232], ["O", 0.3955, 0.7173, 0.8751], ["O", 0.0326, 0.0093, 0.9635], ["O", 0.896, 0.6813, 0.9647], ["O", 0.2309, 0.1003, 0.7417], ["O", 0.6895, 0.0781, 0.6781], ["B", 0.4903, 0.8516, 0.8855], ["O", 0.4064, 0.3798, 0.9663], ["O", 0.9826, 0.4663, 0.6285], ["O", 0.7536, 0.2183, 0.8459], ["N", 0.2954, 0.3004, 0.7096], ["B", 0.0526, 0.7652, 0.8574], ["B", 0.8295, 0.935, 0.8334], ["O", 0.0143, 0.5871, 0.7675], ["O", 0.9856, 0.421, 0.8186], ["O", 0.8592, 0.1749, 0.9632], ["Al", 0.9181, 0.905, 0.7826], ["Al", 0.9502, 0.8263, 0.9017], ["B", 0.6687, 0.9891, 0.6315], ["B", 0.7872, 0.9797, 0.752], ["B", 0.0777, 0.1337, 0.6517], ["Al", 0.1112, 0.6119, 0.8194], ["O", 0.3207, 0.8729, 0.6682], ["O", 0.193, 0.3893, 0.6274], ["O", 0.601, 0.8074, 0.9594], ["O", 0.4404, 0.7981, 0.7605], ["Al", 0.6248, 0.0312, 0.8406], ["N", 0.3747, 0.1453, 0.9623], ["B", 0.9979, 0.73, 0.643], ["B", 0.8396, 0.617, 0.9393], ["B", 0.3235, 0.179, 0.6529], ["O", 0.0972, 0.9471, 0.9204]]}, "definitions": "The barrier for holes is the channel's valence edge less the insulator's, and that for electrons is the insulator's conduction edge less the channel's. By our own rule, the glass's valence edge passes over one filled level for every 20 anions, which in oxides usually puts it 0.2 to 0.7 eV under the highest, and with nitrogen can put it further. Its conduction edge passes over up to as many empty levels that are spread over fewer than ten atoms.", "run_times": ["r²SCAN and HSE06 on the channel's crystal (4 atoms): 11 s on 16 vCPUs (Intel Xeon).", "melt, quench and vibrations of the glass with PET-MAD, 6 runs (132 atoms): 3,272 to 4,086 s each on 4 vCPUs (AMD EPYC).", "r²SCAN relaxation of the glass in the DFT code, 6 runs (132 atoms): 160 to 416 s each on 16 vCPUs (AMD EPYC, Intel Xeon).", "levels of the glass in the DFT code, once with HSE06 and twice with dielectric-dependent PBE0, 6 runs (132 atoms): 178 to 920 s each on 16 vCPUs (AMD EPYC, Intel Xeon).", "melt and quench of the insulator on the channel with PET-MAD, 10 runs (318 atoms): 920 to 4,682 s each on 16 vCPUs (AMD EPYC, Intel Xeon).", "r²SCAN relaxation of the stack in the DFT code, 10 runs (408 atoms): 345 to 1,339 s each on 16 vCPUs (AMD EPYC, Intel Xeon)."]}